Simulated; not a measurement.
{"formula": "Sc11Ni4Zn9", "space_group": "Cmmm", "property": "relaxed structure and formation energy", "method": {"name": "r²SCAN", "program": "dft", "known_error": "On alloys and other crystals with few anions or none in our tests, it missed measured formation enthalpies by 0.05 eV per atom and volumes by 1.5% on average. Its competing phases and elements may have used any of our builds. Put on one zero, their energies agreed within 0.13 meV per atom in nine of ten, but about one magnetic run in fifty ended in another state."}, "notes": ["A learned potential took the relaxation's first steps, and DFT finished it. No distortion of lower symmetry was looked for, except any that an order of spins or orbitals brings, so the crystal may be unstable against one.", "The hull is built from a list of measured and predicted phases of these elements, in the same method. Most of those were relaxed by a learned potential and then loosely by DFT, which in a few left the potential's cell as it was.", "In our tests the cohesive energies of 22 transition metals missed by 0.4 eV per atom on average, and a compound carries its elements' errors in proportion.", "The states at the Fermi level are averaged over about 0.1 eV.", "A label such as Sc1 counts that element's sites, in the structure's order.", "The formation energy is relative to hcp Sc (ferromagnetic in r²SCAN, unlike the real metal; the moments lower that metal by about 40 meV per Sc atom), ferromagnetic fcc Ni and hcp Zn.", "Our list of phases has no other structure of this formula, so none was compared."], "values": {"formation_energy_eV_per_atom": -0.438, "energy_above_hull_meV_per_atom": 5, "cohesive_energy_eV_per_atom": 3.61, "band_gap_eV": 0.0, "states_at_fermi_level_per_eV_per_atom": 0.6, "unenhanced_sommerfeld_coefficient_mJ_per_K2_per_mol_of_atoms": 1.42, "density_g_per_cm3": 5.27, "volume_Å3_per_atom": 17.3, "magnetic_order": "none", "dimensions_of_bonding": 3, "is_polar": false, "nearest_neighbours_Å": {"Sc–Ni": 2.53, "Zn–Zn": 2.69, "Ni–Zn": 2.72, "Sc–Zn": 2.84}, "neighbours": {"Sc1": "8 Zn at 2.86 Å and 4 Sc (2 at 3.21 and 2 at 3.23 Å) [cuboctahedron]", "Sc2 and Sc4": "4 Ni at 2.62 Å, 6 Zn at 2.94 to 3.05 Å and 2 Sc at 3.21 Å", "Sc3": "8 Zn (4 at 2.89 and 4 at 3.11 Å) and 5 Sc (2 at 3.19, 2 at 3.21 and 1 at 3.23 Å)", "Sc5": "2 Ni at 2.53 Å (79° apart), 6 Zn (2 at 2.84, 2 at 2.88 and 2 at 3.07 Å) and 4 Sc (1 at 3.14, 1 at 3.19 and 2 at 3.21 Å)", "Ni": "6 Sc (2 at 2.53 and 4 at 2.62 Å) and 3 Zn (2 at 2.72 and 1 at 2.81 Å)", "Zn1": "4 Ni at 2.81 Å, 8 Sc (4 at 3.02 and 4 at 3.05 Å) and 2 Zn at 3.21 Å", "Zn2 and Zn3": "3 Zn (1 at 2.69 to 2.76 and 2 at 3.21 Å), 1 Ni at 2.72 Å and 8 Sc at 2.84 to 3.11 Å [distorted anticuboctahedron]"}, "shortest_distances_of_other_pairs_Å": {"Ni–Ni": 3.21}, "lowest_mixture_of_other_formulas": [{"formula": "ScZn", "space_group": "Pm-3m", "share_of_atoms": 0.583, "formation_energy_eV_per_atom": -0.407, "structure_is_from": "the Materials Project"}, {"formula": "Sc2Ni2Zn", "space_group": "Immm", "share_of_atoms": 0.417, "formation_energy_eV_per_atom": -0.493, "structure_is_from": "OQMD"}], "energy_above_that_mixture_meV_per_atom": 5}, "structure": {"cell": {"a": 13.132, "b": 19.696, "c": 3.21}, "sites": [["Sc", "2a", 0, 0, 0], ["Sc", "4g", 0.3022, 0, 0], ["Sc", "4i", 0, 0.1638, 0], ["Sc", "4i", 0, 0.3699, 0], ["Sc", "8p", 0.2427, 0.1705, 0], ["Ni", "8q", 0.1514, 0.3994, 0.5], ["Zn", "2c", 0.5, 0, 0.5], ["Zn", "8q", 0.1025, 0.2652, 0.5], ["Zn", "8q", 0.1463, 0.0701, 0.5]], "relaxed_in": "r²SCAN", "before_relaxation": {"source": "a calculated one from the Alexandria database", "space_group": "Cmmm", "cell": {"a": 13.188, "b": 19.832, "c": 3.254}, "sites": [["Sc", "2a", 0, 0, 0], ["Sc", "4g", 0.3019, 0, 0], ["Sc", "4i", 0, 0.1633, 0], ["Sc", "4i", 0, 0.3701, 0], ["Sc", "8p", 0.2431, 0.1701, 0], ["Ni", "8q", 0.1509, 0.3998, 0.5], ["Zn", "2c", 0.5, 0, 0.5], ["Zn", "8q", 0.1036, 0.264, 0.5], ["Zn", "8q", 0.1451, 0.0712, 0.5]]}}, "notes_on_the_results": {"notes": ["The relaxed crystal is itself among the listed phases, one from Alexandria.", "No lower state came from starting with parallel or opposed spins."]}, "run_times": {"relaxation_and_ground_state": ["The learned potential PET-OMat, first guess at the structure, which DFT may not use (24 atoms): 9 s on 4 vCPUs (AMD EPYC).", "r²SCAN single point (24 atoms, 24 k-points, spin-polarised): 31 s on 4 vCPUs (AMD EPYC).", "r²SCAN single point, 14 runs: from 9 s (24 atoms, 108 k-points, light settings) to 79 s (48 atoms, 56 k-points, spin-polarised, light settings) on 16 vCPUs, summing to 6.7 min.", "r²SCAN relaxation (24 atoms, 108 k-points, 6 steps): 29 s on 16 vCPUs (AMD EPYC).", "r²SCAN single point with band energies (24 atoms, 108 k-points, bands at 121 k-points): 33 s on 16 vCPUs (AMD EPYC).", "Together these used 2.1 vCPU-hours."]}}